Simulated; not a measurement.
{"formula": "RbMg4Mn6O15", "space_group": "Im-3m", "property": "surface energy and work function", "of": {"face": "(1 0 0)", "terminations": ["4 O, with Mg4Mn2 at 0.17 Å beneath it as cut", "RbMn4O7, with 4 O at 1.90 Å beneath it as cut"]}, "method": {"name": "r²SCAN on a slab", "program": "dft", "known_error": "In our r²SCAN tests on four faces of Fe and Ni, work functions were 0.25 to 1.0 eV too low, and Fe's mean surface energy matched measurement; other magnets' are untested."}, "notes": ["The slab was started in the crystal's magnetic order, and no other was tried at the face.", "The surface stress is rough: in our test on one face of a metal, it went from 0.8 to 1.9 N/m with the mesh and the thickness.", "The moments are sizes, for each element's outermost atoms, however deep those lie. Each is within a sphere whose radius is about 0.4 of its atom's shortest bond, so a change in that bond at the face changes the value by that alone.", "The cut breaks 8.8 Mn–O (1.91 to 2.07 Å), 5.9 Mg–O (2.08 Å) and 5.9 Rb–O (3.16 Å) bonds per nm², for the two new faces together.", "The slab's two sides differ, so its energy and stress are their means, and any pair of numbers is in the order of the terminations.", "The slab's atoms weren't shaken in DFT, so any distortion that orders the orbitals at the face may have been missed. In our tests with a U on six faces whose ions have a choice of orbitals, shaking lowered two surface energies, by 12 and 23%.", "The slab is bare and stoichiometric. A learned potential (PET-OMat) chose its cut and starting positions, from which r²SCAN relaxed it, with its middle held. A reconstruction may have been missed, and no other thickness was tried.", "The remaining notes are on the crystal's structure and ground state.", "Without a U, r²SCAN can turn an insulating oxide or halide with moments into a metal.", "r²SCAN can give a metal moments that are too large, or that the real one lacks, and can choose the wrong order."], "caution": "Some of these results are doubtful; see the notes after them.", "values": {"mean_surface_energy_J_per_m2": 1.0, "work_function_eV": [4.9, 4.37], "mean_tensile_surface_stress_averaged_over_directions_N_per_m": 2.5, "outer_atoms_move_out_from_slab_middle_A": [{"O": 0.03}, {"Rb": -0.01, "Mn": 0.0, "O": {"least": -0.23, "greatest": 0.34}}], "moment_within_spheres_of_topmost_atoms_μB": [{"Mn": 2.94}, {"Mn": 3.19}], "their_moment_within_spheres_in_the_crystal_μB": [{"Mn": 2.96}, {"Mn": 2.96}]}, "structure": {"cell": {"a": 8.266}, "sites": [["Rb", "2a", 0, 0, 0], ["Mg", "8c", 0.25, 0.25, 0.25], ["Mn", "12d", 0.25, 0, 0.5], ["O", "6b", 0, 0.5, 0.5], ["O", "24h", 0, 0.2699, 0.2699]], "relaxed_in": "r²SCAN", "starting_structure": "a calculated one from the Materials Cloud three-dimensional crystals database, as copied in the data set Massive Atomic Diversity", "slab": {"atoms": 78, "thickness_A": 12.4, "surface_cell": {"a": 8.27, "b": 8.27, "gamma": 90.0}}}, "ground_state": {"method": "r²SCAN", "program": "dft", "energy_above_hull_meV_per_atom": 0, "magnetic_order": "ferromagnetic"}, "notes_on_the_results": {"notes": ["In r²SCAN+U (U = 1.7 eV on Mn) the crystal is a metal. Here it's relaxed and cut without the U, which our slabs keep only for closed shells, or for magnets with a clear gap. The slab's d or f electrons may still have settled in other orbitals than the crystal's, which isn't checked directly."]}, "run_times": {"this_property": ["The learned potential PET-OMat, first guess at the structure, which DFT may not use (26 atoms): 9 s on 4 vCPUs (Intel Xeon).", "The learned potential PET-OMat, screening and relaxations of candidate slabs, 5 runs: from 10 s (at most 96 atoms) to 4.3 min (at most 200 atoms, 6 faces) on 16 vCPUs (AMD EPYC), summing to 7.9 min.", "r²SCAN relaxation in a fixed cell, 5 runs (spin-polarised, cell with vacuum): from 80 s (52 atoms, 36 k-points, 4 steps) to 8.9 min (104 atoms, 15 k-points, 8 steps) on 16 vCPUs (AMD EPYC), summing to 21 min.", "r²SCAN single point, 8 runs (spin-polarised): from 82 s (78 atoms, 49 k-points, cell with vacuum) to 14 min (104 atoms, 28 k-points, cell with vacuum) on 16 vCPUs, summing to 32 min.", "r²SCAN single point with band energies (104 atoms, 28 k-points, bands at 15 k-points, spin-polarised, cell with vacuum): 12 min on 16 vCPUs (AMD EPYC).", "Together these used 20 vCPU-hours.", "These runs were for 5 cuts of its faces together."]}}